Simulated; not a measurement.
{"formula": "ScAlSi", "space_group": "Pnma", "property": "plasma frequency and Fermi velocity", "method": {"name": "r²SCAN", "program": "The DFT code and BoltzTraP2 26.3.1", "known_error": "In our tests on 28 metals, its plasma frequencies missed the measured ones by 13% in the median and were mostly too high, most of all in the magnets Fe and FeSn, at 1.7 and 2.6 times the measured."}, "notes": ["BoltzTraP2 interpolated the bands from 3043 irreducible k-points. The sums over the Fermi surface are at 300 K, without spin–orbit coupling. The plasma frequency is Drude's, unscreened. All electrons are taken to have one mean free path λ, which isn't calculated. Correlations that make electrons heavier are left out."], "caution": "The crystal's structure or ground state is in some doubt; see the notes after the results.", "values": {"plasma_frequency_eV": 2.94, "rms_fermi_velocity_1e5_m_per_s": 4.39, "resistivity_times_mean_free_path_1e-16_ohm_m2": 27.5, "lowest_plasma_frequency_eV": 2.39, "highest_plasma_frequency_eV": 3.4, "resistivity_times_mean_free_path_along_best_axis_1e-16_ohm_m2": 22.2, "resistivity_times_mean_free_path_along_worst_axis_1e-16_ohm_m2": 35.7}, "structure": {"cell": {"a": 6.529, "b": 3.902, "c": 8.014}, "sites": [["Sc", "4c", 0.0228, 0.25, 0.1728], ["Al", "4c", 0.159, 0.25, 0.571], ["Si", "4c", 0.2716, 0.25, 0.8764]], "relaxed_in": "r²SCAN", "starting_structure": "a calculated one from the Alexandria database"}, "ground_state": {"method": "r²SCAN", "program": "dft", "energy_above_hull_meV_per_atom": 32, "magnetic_order": "none"}, "notes_on_the_results": {"notes": ["The plasma frequency is 3.40 eV along c, 2.93 along b and 2.39 along a, with a root mean square of 2.94. On their own k-mesh, these sums have 0.29 states per eV and atom at the Fermi level.", "The resistivity times λ is 22.2 × 10⁻¹⁶ Ω m² along c, 27.7 along b and 35.7 along a, with a harmonic mean of 27.5.", "The remaining notes are on the crystal's structure and ground state.", "Another structure of this formula, one built by analogy with a form of ScAlGe, in space group Cmcm, lies 21 meV per atom below the crystal."]}, "run_times": {"this_property": ["r²SCAN single point with band energies, 10 runs (12 atoms, 250 k-points): from 4 s (bands at 75 k-points) to 23 s (bands at 1,522 k-points) on 16 vCPUs, summing to 2.6 min.", "BoltzTraP2, band interpolation and Boltzmann transport, 5 runs (12 atoms, 7 bands): from 3 s (75 irreducible k-points) to 77 s (3,043 irreducible k-points) on 4 vCPUs, summing to 96 s.", "Together these used 47 vCPU-minutes."]}}